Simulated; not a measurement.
{"formula": "Ca2Zn2Al3", "space_group": "C2/m", "property": "relaxed structure and formation energy", "method": {"name": "r²SCAN", "program": "dft", "known_error": "On alloys and other crystals with few anions or none in our tests, it missed measured formation enthalpies by 0.05 eV per atom and volumes by 1.5% on average. Its competing phases and elements may have used any of our builds. Put on one zero, their energies agreed within 0.13 meV per atom in nine of ten, but about one magnetic run in fifty ended in another state."}, "notes": ["A learned potential took the relaxation's first steps, and DFT finished it. No distortion of lower symmetry was looked for, except any that an order of spins or orbitals brings, so the crystal may be unstable against one.", "The hull is built from a list of measured and predicted phases of these elements, in the same method. Most of those were relaxed by a learned potential and then loosely by DFT, which in a few left the potential's cell as it was.", "The states at the Fermi level are averaged over about 0.1 eV.", "A label such as Al1 counts that element's sites, in the structure's order.", "The formation energy is relative to fcc Ca, hcp Zn and fcc Al.", "Our list of phases has no other structure of this formula, so none was compared."], "values": {"formation_energy_eV_per_atom": -0.274, "energy_above_hull_meV_per_atom": 71, "cohesive_energy_eV_per_atom": 2.83, "band_gap_eV": 0.0, "states_at_fermi_level_per_eV_per_atom": 0.43, "unenhanced_sommerfeld_coefficient_mJ_per_K2_per_mol_of_atoms": 1.01, "density_g_per_cm3": 3.36, "volume_Å3_per_atom": 20.6, "magnetic_order": "none", "dimensions_of_bonding": 3, "is_polar": false, "nearest_neighbours_Å": {"Zn–Al": 2.64, "Al–Al": 2.67, "Ca–Al": 3.1}, "neighbours": {"Ca": "8 Al at 3.10 to 3.55 Å, 5 Zn at 3.11 to 3.65 Å and 3 Ca (2 at 3.56 and 1 at 3.80 Å)", "Zn": "5 Al (2 at 2.64, 1 at 2.69 and 2 at 2.75 Å) and 4 Ca (1 at 3.11, 2 at 3.15 and 1 at 3.28 Å)", "Al1": "2 Al at 2.67 Å, 4 Zn at 2.75 Å and 6 Ca (2 at 3.36 and 4 at 3.46 Å)", "Al2": "3 Zn (2 at 2.64 and 1 at 2.69 Å), 2 Al at 2.67 and 2.76 Å and 5 Ca (2 at 3.10, 2 at 3.26 and 1 at 3.55 Å)"}, "shortest_distances_of_other_pairs_Å": {"Zn–Zn": 3.42}, "lowest_mixture_of_other_formulas": [{"formula": "CaZnAl", "space_group": "Imm2", "share_of_atoms": 0.429, "formation_energy_eV_per_atom": -0.342, "structure_is_by_analogy": true}, {"formula": "CaZn2Al2", "space_group": "I4/mmm", "share_of_atoms": 0.357, "formation_energy_eV_per_atom": -0.338, "structure_is_from": "the Materials Project"}, {"formula": "CaAl2", "space_group": "Fd-3m", "share_of_atoms": 0.214, "formation_energy_eV_per_atom": -0.363, "structure_is_from": "the Materials Project"}], "energy_above_that_mixture_meV_per_atom": 71}, "structure": {"cell": {"a": 10.808, "b": 4.304, "c": 6.932, "beta": 116.57}, "sites": [["Ca", "4i", 0.3476, 0, 0.221], ["Zn", "4i", 0.3578, 0, 0.7545], ["Al", "2a", 0, 0, 0], ["Al", "4i", 0.1004, 0, 0.4281]], "relaxed_in": "r²SCAN", "before_relaxation": {"source": "a calculated one from the Alexandria database", "space_group": "C2/m", "cell": {"a": 10.839, "b": 4.333, "c": 6.967, "beta": 115.92}, "sites": [["Ca", "4i", 0.3485, 0, 0.221], ["Zn", "4i", 0.3556, 0, 0.7542], ["Al", "2a", 0, 0, 0], ["Al", "4i", 0.1006, 0, 0.4284]]}}, "notes_on_the_results": {"notes": ["No lower state came from starting with parallel or opposed spins."]}, "run_times": {"relaxation_and_ground_state": ["The learned potential PET-MAD, first guess at the structure, which DFT may not use (7 atoms): 16 s on 4 vCPUs (AMD EPYC).", "r²SCAN single point, 6 runs (7 atoms): from 8 s (240 k-points, light settings) to 23 s (240 k-points, spin-polarised, light settings) on 4 vCPUs, summing to 93 s.", "r²SCAN single point, 5 runs: from 8 s (7 atoms, 672 k-points) to 19 s (14 atoms, 120 k-points, spin-polarised, light settings) on 16 vCPUs (AMD EPYC), summing to 53 s.", "r²SCAN relaxation (7 atoms, 288 k-points, 6 steps): 8 s on 16 vCPUs (AMD EPYC).", "r²SCAN single point with band energies (7 atoms, 300 k-points, bands at 424 k-points): 8 s on 16 vCPUs (AMD EPYC).", "Together these used 26 vCPU-minutes."]}}